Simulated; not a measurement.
{"formula": "Na3InS3", "space_group": "C2/c", "property": "refractive index and optical absorption", "method": {"name": "r²SCAN+rVV10 by independent particles, moved to HSE06's gap, without excitons, local fields, phonons or spin–orbit coupling", "program": "our DFT code", "known_error": "In our tests on 54 crystals with direct gaps over 1.2 eV, it missed the refractive index measured below the gap by 3% on average, while Abbe numbers were about a quarter too high, and absorption near the edge was often only half the measured."}, "notes": ["The onsets share the error of HSE06's gap. In our tests on 150 semiconductors to which it gave 1 to 4 eV, HSE06 missed the measured gap by 0.3 eV on average, and was up to about 1 eV too narrow in ionic ones.", "The remaining notes are on the crystal's structure and ground state.", "The gap in r²SCAN+rVV10 is typically 20 to 30% too narrow, by our tests."], "caution": "The crystal's structure or ground state is in some doubt; see the notes after the results.", "structure": {"cell": {"a": 15.806, "b": 13.432, "c": 7.34, "beta": 117.96}, "sites": [["Na", "4e", 0, 0.0635, 0.25], ["Na", "4e", 0, 0.7764, 0.25], ["Na", "8f", 0.0931, 0.4186, 0.046], ["Na", "8f", 0.2028, 0.0665, 0.0911], ["In", "8f", 0.1727, 0.2443, 0.598], ["S", "8f", 0.1061, 0.3895, 0.6836], ["S", "8f", 0.1166, 0.0889, 0.6751], ["S", "8f", 0.1468, 0.2352, 0.2333]], "relaxed_in": "r²SCAN+rVV10", "starting_structure": "a measured one from the Crystallography Open Database"}, "values": {"refractive_index_at_long_wavelengths": 1.98, "electronic_permittivity": 3.91, "refractive_index_at_589_nm": 2.06, "refractive_index_at_589_nm_by_polarisation": {"at 45° from c": 2.01, "along b": 2.08, "at 17° from a": 2.1}, "birefringence_at_long_wavelengths": 0.071, "birefringence_at_589_nm": 0.082, "abbe_number": 16, "onset_of_direct_absorption_at_1_per_μm_eV": 3.42, "onset_above_band_gap_eV": 0.05, "onset_of_direct_absorption_at_10_per_μm_eV": 4.12, "direct_absorption_at_589_nm_per_μm": 0, "efficiency_of_an_ideal_solar_cell_0.5_μm_thick_by_direct_absorption_percent": 1.6}, "ground_state": {"method": "r²SCAN+rVV10", "program": "our DFT code", "energy_above_hull_meV_per_atom": 17, "magnetic_order": "none"}, "notes_on_the_results": {"notes": ["Every transition is moved up by 0.57 eV, which makes the least direct gap 3.36 eV, as in HSE06. That is also its band gap.", "The transition across r²SCAN+rVV10's least direct gap, at Γ, is allowed: its Kane energy 2|p|²/m is 2.32 eV, as a mean over polarisations. Another strong transition lies only 0.05 eV higher, and isn't counted.", "Some polarisation reaches 1 per μm at 3.38 eV, and at 3.57 eV all of them do, a spread of 0.20 eV. The first polarisation lies nearly perpendicular to the bc plane and the last along b, 90° apart.", "Up to 10 eV, the mean ε₂, smoothed, has peaks of 3.7 at 4.9 eV and 6.2 at 7.2 eV.", "The remaining notes are on the crystal's structure and ground state.", "Only estimates put some other structures of this formula higher, so one may still be lower. They rest partly on a stored DFT result in ABINIT's r²SCAN, shifted by a fit to the scale of our DFT code's r²SCAN+rVV10, and partly on a structure that a learned potential relaxed, and DFT didn't."]}, "run_times": {"this_property": ["Our DFT code, HSE06 single point with band energies (28 atoms, 18 k-points, bands at 4 k-points): 52 s on 32 vCPUs (AMD EPYC).", "Our DFT code, r²SCAN+rVV10 single point with independent-particle optics, 2 runs (28 atoms, 30 k-points): 26 s (1 k-point for the optics, 56 empty bands) and 11 min (126 empty bands) on 16 vCPUs (AMD EPYC).", "Together these used 3.4 vCPU-hours."]}}